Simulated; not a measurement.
{"formula": "NaTl5Cl6", "space_group": "C2/m", "property": "relaxed structure and formation energy", "method": {"name": "r²SCAN+rVV10", "program": "our DFT code"}, "notes": ["A learned potential took the relaxation's first steps, and DFT finished it. No distortion of lower symmetry was looked for, except any that an order of spins or orbitals brings, so the crystal may be unstable against one.", "The values with spin–orbit coupling rest on a further run, with no atom moved. All the others leave it out. In our tests on six compounds, our DFT code and VASP differed by 0.01 eV per atom on average in the coupling's effect on the formation energy.", "The hull is built from a list of measured and predicted phases of these elements, in the same method. Most of those were relaxed by a learned potential and then loosely by DFT, which in a few left the potential's cell as it was.", "Without spin–orbit coupling, which lowers free atoms of Tl, Pb, Bi and Po, the cohesive energy is too high.", "A label such as Tl1 counts that element's sites, in the structure's order.", "The formation energy is relative to bcc Na, hcp Tl and Cl₂ molecules.", "Our list of phases has no other structure of this formula, so none was compared.", "Without spin–orbit coupling, the gap in r²SCAN+rVV10 of a halide of Tl or Pb is typically about 10% too narrow.", "With spin–orbit coupling a gap in r²SCAN+rVV10 is usually too narrow, so it needn't be nearer the real one than the gap without."], "structure": {"cell": {"a": 7.773, "b": 12.93, "c": 7.562, "beta": 108.54}, "sites": [["Na", "2a", 0, 0, 0], ["Tl", "2d", 0, 0.5, 0.5], ["Tl", "4g", 0, 0.3379, 0], ["Tl", "4h", 0, 0.177, 0.5], ["Cl", "4i", 0.2163, 0, 0.7409], ["Cl", "8j", 0.2219, 0.1514, 0.223]], "relaxed_in": "r²SCAN+rVV10", "before_relaxation": {"source": "a calculated one from the Alexandria database", "space_group": "C2/m", "cell": {"a": 7.853, "b": 13.508, "c": 7.786, "beta": 109.5}, "sites": [["Na", "2a", 0, 0, 0], ["Tl", "2d", 0, 0.5, 0.5], ["Tl", "4g", 0, 0.3328, 0], ["Tl", "4h", 0, 0.1675, 0.5], ["Cl", "4i", 0.2268, 0, 0.7523], ["Cl", "8j", 0.2281, 0.1524, 0.2298]]}}, "values": {"formation_energy_eV_per_atom": -1.33, "energy_above_hull_meV_per_atom": 39, "cohesive_energy_eV_per_atom": 3.06, "band_gap_eV": 2.81, "gap_is_direct": false, "least_direct_gap_eV": 2.85, "density_g_per_cm3": 5.8, "volume_Å3_per_atom": 30.02, "magnetic_order": "none", "formation_energy_with_spin_orbit_eV_per_atom": -1.257, "band_gap_with_spin_orbit_eV": 2.6, "least_direct_gap_with_spin_orbit_eV": 2.64, "dimensions_of_bonding": 3, "is_polar": false, "nearest_neighbours_Å": {"Na–Cl": 2.79, "Tl–Cl": 3.07}, "neighbours": {"Na": "6 Cl (4 at 2.79 and 2 at 2.96 Å) [NaCl₆ octahedron]", "Tl1": "6 Cl (4 at 3.16 and 2 at 3.28 Å) [TlCl₆ octahedron, angles 76 to 104°]", "Tl2": "6 Cl (2 at 3.13, 2 at 3.14 and 2 at 3.22 Å) [TlCl₆ octahedron, angles 79 to 99°]", "Tl3": "6 Cl (2 at 3.07, 2 at 3.13 and 2 at 3.33 Å) [TlCl₆ octahedron, angles 81 to 96°]", "Cl1": "1 Na at 2.96 Å and 5 Tl (2 at 3.07, 2 at 3.22 and 1 at 3.28 Å)", "Cl2": "1 Na at 2.79 Å and 5 Tl at 3.13 to 3.33 Å"}, "lowest_mixture_of_other_formulas": [{"formula": "TlCl", "space_group": "Pm-3m", "share_of_atoms": 0.833, "formation_energy_eV_per_atom": -1.214, "structure_is_from": "the Materials Project"}, {"formula": "NaCl", "space_group": "Fm-3m", "share_of_atoms": 0.167, "formation_energy_eV_per_atom": -2.147, "structure_is_from": "the Materials Project"}], "energy_above_that_mixture_meV_per_atom": 39}, "notes_on_the_results": {"notes": ["Through its 6 Cl, Na shares edges with 12 Tl, and corners with 6 Tl. Through their 6 Cl, Tl1 and Tl3 each share edges with 2 Na and 10 Tl, and corners with 2 Na and 4 Tl (Tl–Cl–Tl 168 to 171°). Through its 6 Cl, Tl2 shares edges with 3 Na and 9 Tl, and corners with 6 Tl (Tl–Cl–Tl 168 to 171°).", "The relaxed crystal is itself among the listed phases, one from Alexandria.", "No moments survive from a start with parallel spins.", "The band gap is indirect, from the zone-boundary point k = (0.5, 0.5, −0.5) to Γ. The least direct gap lies at the zone-boundary point k = (0.5, 0.5, −0.5). Here k is in the reciprocal axes of the conventional cell."], "on_the_method": {"known_error": "On compounds with a large volume per atom in our tests, it missed measured formation enthalpies by 0.06 eV per atom and volumes by 1.7% on average. Its competing phases and elements may have used any of our builds. Put on one zero, their energies agreed within 0.13 meV per atom in nine of ten, but about one magnetic run in fifty ended in another state."}}, "run_times": {"relaxation_and_ground_state": ["The learned potential PET-MAD, first guess at the structure, which DFT may not use (12 atoms): 11 s on 4 vCPUs (AMD EPYC).", "Our DFT code, r²SCAN+rVV10 single point, 2 runs (12 atoms, 3×3×3 k-mesh): 7 s and 17 s (spin-polarised) on 4 vCPUs (Intel Xeon).", "Our DFT code, r²SCAN+rVV10 relaxation, 2 runs (12 atoms): 18 s (3×3×3 k-mesh, 8 steps) and 39 s (5×5×5 k-mesh, 2 steps) on 16 vCPUs (Intel Xeon).", "Our DFT code, r²SCAN+rVV10 single point with band energies, 2 runs (12 atoms, 3×3×3 k-mesh): 7 s (bands at 34 k-points) and 9 s (bands at 73 k-points) on 16 vCPUs (Intel Xeon).", "Our DFT code, r²SCAN+rVV10+SOC single point with band energies, 2 runs (12 atoms, 3×3×3 k-mesh): 10 s (with a search for the band edges over many further k-points) and 12 s (bands at 8 k-points) on 16 vCPUs (Intel Xeon).", "Together these used 28 vCPU-minutes."]}}